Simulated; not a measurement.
{"film": "amorphous Na₂Si₂O₅", "guest": "Tl", "charge": "+1", "method": "Plane-wave PAW DFT in our DFT code, at Γ, in fixed periodic cells with one added atom of the guest. Many starts were proposed by a learned potential, and r²SCAN found every structure here, with a cutoff of 330 eV, coarse grids and a held total spin. Energies are single points at those structures, with a free spin and the program's search for lower electronic states, in r²SCAN, r²SCAN+rVV10 and PBEsol at 570 eV, and in HSE06 and DD-PBE0 at 510 eV. (The cutoffs are smooth, and the program's warnings quote their upper ends, 10% higher.) Another method may prefer another site, spin or path than r²SCAN's. DD-PBE0 is PBE0 with 1/ε∞ of exact exchange, here 0.44. A full shell with a wide gap was tested for a magnetic state only in r²SCAN. There is no spin–orbit coupling, and no thermal or zero-point term. A cell's highest filled and lowest empty Kohn–Sham levels are given where they lie at the guest, shifted for its images, which can put them outside the gap.", "cells": "The film is modelled by 6 periodic cells, with no surface, which were chosen from 8 for a low energy, a wide gap and few dangling bonds. First the learned potential PET-MAD-S 1.6 quenched them from the melt at a median rate of about 70 K/ps, with springs to keep hot anions from pairing. r²SCAN, in an earlier build of our DFT code, then aged each by keeping whichever of over 100 local disturbances lowered it, and r²SCAN+rVV10 relaxed it to zero stress. This record uses 2 of them.", "check_against_measurements": "This film and charge haven't been checked. In the method's main check, which it missed, singly charged ions' barriers in SiO₂ and As₂Se₃ were about a quarter too low. Six looser comparisons were from 56% too low to 31% too high, and four disputed or doubtful measurements were missed by factors of 2 to 9.", "known_errors": "Cells' barriers scatter by a median 21% of their mean. A missed chain leaves a barrier too high, and a missed site too low. Searched twice as hard from another seed, 11 barriers under 2.8 eV moved by a mean of 7% (37% at worst). Higher ones are usually too high: 11 moved by a mean of 12% (39% at worst), mostly downwards. The RPA, at r²SCAN's structures, differed from 113 full shells' barriers by a mean of 4%, and VASP's r²SCAN from 14 barriers by 1%. In cells four times as large, 9 barriers at charge +1 moved by a mean of 1.4%, and 3 other saddles weren't found again. Real films have rarer and deeper traps, and other defects, than a few small cells do.", "film_alone": {"atoms_in_a_cell": {"Na": 24, "O": 60, "Si": 24}, "density_g_per_cm3": 2.49, "r²SCAN_permittivity_at_Γ_as_a_median_of_three_cells": {"static": 5.92, "optical": 2.27}, "gap_at_Γ_eV": {"r²SCAN": 4.28, "r²SCAN+rVV10": 4.16, "PBEsol": 3.69, "HSE06": 5.36, "DD-PBE0": 8.0}}, "definitions": "A cell's barrier is the highest top on the lowest chain of hops found that takes the guest from its lowest site to a site at least 10 Å away, and counts from the lowest site. The search, in r²SCAN, pulled the guest from the low sites in many directions, ran elastic bands between some of them, converged the saddles that mattered, and relaxed to both sides of each. The other methods were run only at the first site and r²SCAN's one or two highest tops, so they can miss their own highest. It's that atom's own barrier, with no field and no other defect. The charge is the whole cell's, and the barrier has no correction for its images. The film's strain energy is that of its atoms as they stand, with the guest taken away, over the untouched film. Its lasting change compares the last site with the first, each emptied and relaxed. Two of the film's atoms count as bonded up to 0.33 Å over their covalent radii's sum, unless both are Si, Ge, B or P and they share two or more N, O or C neighbours. A bond is listed as broken or made only if their distance also changes by over 0.5 Å, and a metal's contacts with metals, Si or Ge aren't listed.", "this_charge's_mean_energy_over_the_stablest_at_mid-gap_eV": {"r²SCAN": 0.0, "HSE06": 0.0}, "mean_barrier_eV": {"r²SCAN": 1.35, "r²SCAN+rVV10": 1.33, "PBEsol": 1.23, "HSE06": 1.4, "DD-PBE0": 1.36}, "methods_spread_percent_of_r²SCAN's": 13, "methods_agree_on_the_cells'_order": true, "rates": {"about": "log₁₀ of the rate a second of such a move, from each method's mean barrier, with an assumed prefactor of 10¹³ a second, no field, and the film and the charge unchanged. An error of 0.2 eV is 1.5 powers of ten at 400 °C.", "100 °C": {"r²SCAN": -5.2, "r²SCAN+rVV10": -5.0, "PBEsol": -3.6, "HSE06": -5.9, "DD-PBE0": -5.4, "r²SCAN's_slowest_and_fastest_cells": [-9.0, -1.5]}, "400 °C": {"r²SCAN": 2.9, "r²SCAN+rVV10": 3.0, "PBEsol": 3.8, "HSE06": 2.5, "DD-PBE0": 2.8, "r²SCAN's_slowest_and_fastest_cells": [0.8, 5.0]}}, "by_cell": {"cell 1": {"search": "184 pulls and 10 bands met 86 sites and 16 converged saddles, in 9,169 force calls, of which the last 4,144 gained little or nothing.", "barrier_eV": {"r²SCAN": 1.63, "r²SCAN+rVV10": 1.62, "PBEsol": 1.53, "HSE06": 1.63, "DD-PBE0": 1.6}, "r²SCAN": {"lowest_site": {"film's_bonds_changed": {"broken": {"Na–O": 4}, "made": {"Na–O": 4}}, "neighbours_Å": "O 2.50, Na 3.07, Na 3.63", "guest's_Bader_charge_e": 0.78, "cell's_moment_μB": 0, "film's_strain_energy_eV": 1.19, "atoms_within_3.6_Å_of_the_guest_xyz": "O 0.90 -1.87 1.40; O -1.89 0.16 -1.95; O -1.84 -2.16 0.19; O -1.86 -0.41 2.23; O 1.59 2.41 0.86; Na 2.53 -1.72 -0.22; Na -3.23 -0.32 -0.30; O 1.49 -1.75 -2.35; O 3.16 0.21 0.92; Si -2.09 -1.98 1.73; Na -1.56 -2.08 -2.16; Si 2.56 1.42 1.73; O 1.54 0.82 2.91; O 1.19 2.81 -1.72"}, "highest_top": {"distance_from_the_lowest_site_Å": 4.7, "film's_bonds_changed_since_then": {"broken": {"Na–O": 10}, "made": {"Na–O": 10}}, "neighbours_Å": "O 2.54, O 2.67, Na 2.84", "guest's_Bader_charge_e": 0.79, "cell's_moment_μB": 0, "film's_strain_energy_eV": 1.29, "atoms_within_3.6_Å_of_the_guest_xyz": "O -0.78 2.20 -1.00; O -1.32 -2.16 -0.84; O 0.86 -1.45 -2.12; Na -0.59 1.97 1.96; O 2.71 0.69 -0.58; O 2.14 0.21 1.91; O 2.31 -1.79 0.39; Si 2.96 -0.33 0.65; O -2.96 0.88 -0.36; Si -0.03 -2.70 -1.68; O -2.85 -1.21 1.15; Si -2.10 -2.56 0.56; Si -2.42 2.14 -1.27; Si 0.28 3.51 -0.58"}, "hops": [{"top_eV": 0.4, "neighbours_at_the_top_Å": "O 2.45, O 2.69, Na 3.09, Na 3.11, Na 3.13", "next_site_eV": 0.18, "neighbours_there_Å": "O 2.37, O 2.59, Na 3.00, Na 3.12", "guest_moves_Å": 1.9, "film's_largest_move_Å": 2.1, "lesser_sites_passed": 1}, {"top_eV": 0.98, "neighbours_at_the_top_Å": "O 2.59, O 2.68, Na 2.98", "next_site_eV": 0.43, "neighbours_there_Å": "O 2.70, O 2.70", "guest_moves_Å": 3.1, "film's_largest_move_Å": 2.6}, {"top_eV": 1.63, "neighbours_at_the_top_Å": "O 2.54, O 2.67, Na 2.84", "next_site_eV": 1.05, "neighbours_there_Å": "O 2.52, O 2.60, O 2.70, Na 3.12", "guest_moves_Å": 3.3, "film's_largest_move_Å": 2.6}, {"top_eV": 1.32, "neighbours_at_the_top_Å": "O 2.47, O 2.58, Na 2.81", "next_site_eV": 0.91, "neighbours_there_Å": "O 2.56, O 2.68, O 2.69, Na 3.08, Na 3.10, Na 3.46", "guest_moves_Å": 2.7, "film's_largest_move_Å": 2.2}, {"top_eV": 1.08, "neighbours_at_the_top_Å": "O 2.58, O 2.61, Na 2.93, Na 2.99, Na 3.16", "next_site_eV": 0.15, "neighbours_there_Å": "O 2.47, O 2.69, Na 3.06, Na 3.12, Na 3.18", "guest_moves_Å": 1.0, "film's_largest_move_Å": 3.3, "lesser_sites_passed": 2}, {"top_eV": 1.35, "neighbours_at_the_top_Å": "O 2.49, O 2.69, Na 2.96", "next_site_eV": 1.28, "neighbours_there_Å": "O 2.33, Na 2.97", "guest_moves_Å": 3.3, "film's_largest_move_Å": 2.3}], "film's_bonds_changed_at_the_end": {"broken": {"Na–O": 10}, "made": {"Na–O": 7}}, "lasting_change_in_the_film_eV": -0.29}}, "cell 2": {"search": "214 pulls and 11 bands met 56 sites and 16 converged saddles, in 6,393 force calls, of which the last 3,823 gained little or nothing.", "barrier_eV": {"r²SCAN": 1.07, "r²SCAN+rVV10": 1.03, "PBEsol": 0.93, "HSE06": 1.16, "DD-PBE0": 1.12}, "r²SCAN": {"lowest_site": {"film's_bonds_changed": {"broken": {"Na–O": 2}, "made": {"Na–O": 1}}, "neighbours_Å": "O 2.64, Na 3.02", "guest's_Bader_charge_e": 0.78, "cell's_moment_μB": 0, "lowest_empty_level": {"over_the_film's_valence_edge_eV": 3.66, "share_on_the_guest": 0.44}, "film's_strain_energy_eV": 0.93, "atoms_within_3.6_Å_of_the_guest_xyz": "O 1.92 0.16 -1.80; O -0.95 1.16 2.36; O -1.12 1.86 -1.79; Na -1.76 -0.19 -2.45; O -0.77 -3.05 0.61; Na 2.44 2.04 -0.90; O 2.93 -0.20 1.61; O -1.70 -2.31 -1.81; O -2.93 -0.59 1.76"}, "highest_top": {"distance_from_the_lowest_site_Å": 7.9, "film's_bonds_changed_since_then": {"broken": {"Na–O": 7}, "made": {"Na–O": 11}}, "neighbours_Å": "O 2.46, O 2.59, O 2.67, Na 3.16", "guest's_Bader_charge_e": 0.74, "cell's_moment_μB": 0, "highest_filled_level": {"over_the_film's_valence_edge_eV": -0.21, "share_on_the_guest": 0.25}, "film's_strain_energy_eV": 1.75, "atoms_within_3.6_Å_of_the_guest_xyz": "O 0.88 1.00 2.07; O -1.46 -1.84 -1.09; O 1.67 1.61 -1.32; O -0.66 2.59 -0.55; O 0.06 -1.51 2.61; Na -2.01 1.46 -1.95; Si 0.89 2.98 -0.75; Na 0.59 -2.97 -1.03; Si 0.63 -0.09 3.18; Na 2.87 1.68 1.19; Si -1.70 -1.71 -2.64"}, "hops": [{"top_eV": 0.59, "neighbours_at_the_top_Å": "O 2.54, O 2.60, O 2.65, Na 2.87", "next_site_eV": 0.17, "neighbours_there_Å": "O 2.63, Na 3.05", "guest_moves_Å": 3.2, "film's_largest_move_Å": 1.8}, {"top_eV": 0.93, "neighbours_at_the_top_Å": "O 2.56, O 2.61, Na 3.04, Na 3.19", "next_site_eV": 0.64, "neighbours_there_Å": "O 2.42, O 2.54, O 2.66, Na 2.83", "guest_moves_Å": 3.5, "film's_largest_move_Å": 1.6, "lesser_sites_passed": 1}, {"top_eV": 1.07, "neighbours_at_the_top_Å": "O 2.46, O 2.59, O 2.67, Na 3.16", "next_site_eV": 0.01, "neighbours_there_Å": "O 2.48, Na 3.25, Na 3.39", "guest_moves_Å": 3.9, "film's_largest_move_Å": 2.8, "lesser_sites_passed": 2}], "film's_bonds_changed_at_the_end": {"broken": {"Na–O": 5}, "made": {"Na–O": 3}}, "lasting_change_in_the_film_eV": 0.04}}}, "doubts": ["Some of these results are doubtful; see the notes after them."], "notes_on_the_results": {"doubts": ["In cell 1 the guest leaves the film damaged, so a lower way probably exists, which may be a collective one."]}, "run_times": ["further relaxations at one charge, in r²SCAN at the searches' cutoff, in our DFT code, 2 runs (109 atoms): 53 to 71 s each on one H100.", "a stretch of the search for hops, in r²SCAN at the searches' cutoff, in our DFT code, 2 runs (109 atoms): 641 to 923 s each on one H100.", "single points in r²SCAN, with the search for lower states, in our DFT code, 7 runs (108 to 109 atoms): 56 to 377 s each on 8 vCPUs (AMD EPYC 9755).", "single points in r²SCAN, then r²SCAN+rVV10, then PBEsol, with the search for lower states, in our DFT code, 5 runs (109 atoms): 84 to 95 s each on 8 vCPUs (AMD EPYC 9755).", "single points in HSE06, then DD-PBE0, with the search for lower states, in our DFT code, 5 runs (109 atoms): 14 to 19 s each on one H100.", "relaxations of the film with the guest taken out, in r²SCAN at the searches' cutoff, in our DFT code, 2 runs (108 atoms): 342 to 422 s each on 4 vCPUs (AMD EPYC 9755)."]}